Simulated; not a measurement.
{"material": "CoSb₃ with Fe on 4 of 8 Co sites", "family": "alloyed compounds of solder joints and wire bonds", "design": {"compound": "CoSb3", "pad_additive": "Fe", "pad_percent": 50, "solder_additive": "none", "solder_percent": 10}, "formula": "CoFeSb6", "started_from": "a measured structure of the plain compound (Acta Chemica Scandinavica A 28, 99, 1974; Crystallography Open Database 9015513)", "space_group_of_that_start": "Im-3", "method": "r²SCAN, at 0 K, with the cell and atoms relaxed and without spin–orbit coupling", "check_against_measurements": {"summary": "For plain compounds the change of volume passed its check against diffraction, where differences between two missed by 1.6 percentage points (root mean square, 106 crystals), or 2.1 for those of Fe and Co (19). So did an additive's effect on it in alloys without Fe or Co, missing by 0.8 in 10 series. The heat was compared with calorimetry on 52 crystals, and on 11 additions, whose effects it missed by 3.7 kJ for each mole of atoms, against a bar of 2.5, and the energy above rivals is unchecked.", "properties": {"change of volume": {"bar": "missed, with an error in an additive's effect of 1.01 percentage points in alloys with Fe or Co, the only ones that missed, against a bar of 1 and 1.7 for predicting no change", "least_change_taken_as_resolved": "2.2 percentage points"}, "heat of reaction": {"bar": "missed, with an error in a change of 11 kJ for each mole of atoms, against a bar of 8 and 27 for predicting no change", "least_change_taken_as_resolved": "11.1 kJ/mol of atoms"}}}, "warnings": "The compound is in the lowest of the ordered structures that were tried, which isn't always the one that is known, and it may form only when hot or under pressure. Most measured compounds of Cu, Ni, Fe and Co give out more heat than is calculated, so a positive heat needn't mean that one doesn't form. The rivals are the elements and a list of binary compounds, calculated in the same way, with no solid solutions or ternary compounds. Phonons aren't tested.", "volume_change_on_forming_from_the_solid_elements_percent": -10.62, "heat_of_formation_kJ_per_mole_of_atoms": -4.45, "energy_above_its_rivals_kJ_per_mole_of_atoms": 2.77, "rivals_lowest_mixture_by_shares_of_the_atoms": {"Fe": 0.125, "Sb": 0.375, "CoSb3": 0.5}, "largest_move_of_an_atom_on_relaxing_angstrom": 0.02, "largest_strain_of_the_cells_shape_percent": 0.0, "passes_the_test_of_stability": true, "test_of_stability": "On relaxing, no atom moves by over 0.6 Å and the cell's shape strains by at most 12%. The crystal also lies at most 5 kJ for each mole of atoms above its rivals, or, if the compound without additives already lies above its own rivals, at most 5 kJ more than that.", "volume_cubic_angstrom_per_atom": 23.684, "density_g_per_cm3": 7.409, "structure_before_relaxing": {"cell_angstrom": [[9.0806, 0.0, 0.0], [0.0, 9.0806, 0.0], [0.0, 0.0, 9.0806]], "symbols": ["Co", "Fe", "Fe", "Fe", "Sb", "Sb", "Sb", "Sb", "Sb", "Sb", "Sb", "Sb", "Sb", "Sb", "Sb", "Sb", "Fe", "Co", "Co", "Co", "Sb", "Sb", "Sb", "Sb", "Sb", "Sb", "Sb", "Sb", "Sb", "Sb", "Sb", "Sb"], "fractional_positions": [[0.25, 0.25, 0.75], [0.75, 0.25, 0.75], [0.25, 0.25, 0.25], [0.25, 0.75, 0.75], [0.3351, 0.1602, 0.0], [0.1649, 0.3398, 0.5], [0.8351, 0.3398, 0.5], [0.6649, 0.1602, 0.0], [0.1602, 0.0, 0.6649], [0.3398, 0.5, 0.8351], [0.3398, 0.5, 0.1649], [0.1602, 0.0, 0.3351], [0.0, 0.3351, 0.8398], [0.5, 0.1649, 0.6602], [0.5, 0.8351, 0.6602], [0.0, 0.6649, 0.8398], [0.75, 0.75, 0.25], [0.25, 0.75, 0.25], [0.75, 0.75, 0.75], [0.75, 0.25, 0.25], [0.8351, 0.6602, 0.5], [0.6649, 0.8398, 0.0], [0.3351, 0.8398, 0.0], [0.1649, 0.6602, 0.5], [0.6602, 0.5, 0.1649], [0.8398, 0.0, 0.3351], [0.8398, 0.0, 0.6649], [0.6602, 0.5, 0.8351], [0.5, 0.8351, 0.3398], [0.0, 0.6649, 0.1602], [0.0, 0.3351, 0.1602], [0.5, 0.1649, 0.3398]]}, "structure_after_relaxing": {"cell_angstrom": [[9.1174, 0.0, 0.0], [0.0, 9.1174, 0.0], [0.0, 0.0, 9.1174]], "symbols": ["Co", "Fe", "Fe", "Fe", "Sb", "Sb", "Sb", "Sb", "Sb", "Sb", "Sb", "Sb", "Sb", "Sb", "Sb", "Sb", "Fe", "Co", "Co", "Co", "Sb", "Sb", "Sb", "Sb", "Sb", "Sb", "Sb", "Sb", "Sb", "Sb", "Sb", "Sb"], "fractional_positions": [[0.25, 0.25, 0.75], [0.75, 0.25, 0.75], [0.25, 0.25, 0.25], [0.25, 0.75, 0.75], [0.33555, 0.15815, -0.00168], [0.16445, 0.34185, 0.50168], [0.83555, 0.34185, 0.49832], [0.66445, 0.15815, 0.00168], [0.15815, 0.00168, 0.66445], [0.34185, 0.49832, 0.83555], [0.34185, 0.50168, 0.16445], [0.15815, -0.00168, 0.33555], [0.00168, 0.33555, 0.84185], [0.49832, 0.16445, 0.65815], [0.50168, 0.83555, 0.65815], [-0.00168, 0.66445, 0.84185], [0.75, 0.75, 0.25], [0.25, 0.75, 0.25], [0.75, 0.75, 0.75], [0.75, 0.25, 0.25], [0.83555, 0.65815, 0.50168], [0.66445, 0.84185, -0.00168], [0.33555, 0.84185, 0.00168], [0.16445, 0.65815, 0.49832], [0.65815, 0.49832, 0.16445], [0.84185, 0.00168, 0.33555], [0.84185, -0.00168, 0.66445], [0.65815, 0.50168, 0.83555], [0.49832, 0.83555, 0.34185], [0.00168, 0.66445, 0.15815], [-0.00168, 0.33555, 0.15815], [0.50168, 0.16445, 0.34185]]}, "additives_sites": "One ordered arrangement, the lowest that the learned potential PET-MAD found on relaxing candidates. It also gave the starting volume.", "moments_from_a_parallel_start_bohr_magnetons": [-0.22, 1.44, 1.44, 1.44, -0.02, -0.02, -0.02, -0.02, -0.02, -0.02, -0.02, -0.02, -0.02, -0.02, -0.02, -0.02, 1.44, -0.22, -0.22, -0.22, -0.02, -0.02, -0.02, -0.02, -0.02, -0.02, -0.02, -0.02, -0.02, -0.02, -0.02, -0.02], "unused_percentage": "Where the design's additive is \"none\", nothing is added, and the percentage beside it has no effect.", "run_times": ["search of arrangements with the learned potential PET-MAD (32 atoms): 63 s on 16 vCPUs (AMD EPYC).", "r²SCAN relaxation of the cell, 4 runs (32 atoms): 209 to 946 s each on 16 vCPUs (AMD EPYC, Intel Xeon)."]}